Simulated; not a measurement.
{"formula": "C24H30B2N2O2", "space_group": "P-1", "property": "spin–orbit splittings at the band edges", "method": {"name": "r²SCAN with spin–orbit coupling", "program": "dft", "known_error": "In our tests on 11 semiconductors with no atom heavier than tellurium, r²SCAN's split-off energies were typically 5% under the measured ones (in Carrier and Wei, arXiv:cond-mat/0403409), while its gaps are usually too narrow, and its spin splittings have had only one test against measurement (Sakano et al., arXiv:1205.3005)."}, "notes": ["The bands, and so the gap, were made self-consistent with spin–orbit coupling, with no atom moved.", "The crystal has an inversion, which with time reversal keeps every level twofold, so no band's spins are split.", "Coordinates of k are in the reciprocal axes of the conventional cell."], "caution": "The crystal's structure or ground state is in some doubt; see the notes after the results.", "values": {"r²SCAN_gap_without_the_coupling_eV": 1.73, "r²SCAN_gap_with_the_coupling_eV": 1.73, "valence_top_at": "zone-boundary point k = (0, 0.5, 0)", "conduction_bottom_at": "zone-boundary point k = (0, 0.5, 0)", "valence_spin_splitting_meV": 0, "valence_spin_splitting_coefficient_α_eV_Å": 0, "conduction_spin_splitting_meV": 0, "conduction_spin_splitting_coefficient_α_eV_Å": 0}, "structure": {"cell": {"a": 6.922, "b": 7.177, "c": 10.797, "alpha": 82.2, "beta": 79.11, "gamma": 69.62}, "sites": [["C", "2i", 0.0341, 0.2283, 0.0612], ["C", "2i", 0.0652, 0.1354, 0.4087], ["C", "2i", 0.14, 0.8148, 0.5301], ["C", "2i", 0.1646, 0.1853, 0.7328], ["C", "2i", 0.2084, 0.9469, 0.4403], ["C", "2i", 0.2145, 0.083, 0.1245], ["C", "2i", 0.2104, 0.2995, 0.6242], ["C", "2i", 0.37, 0.3722, 0.1488], ["C", "2i", 0.3244, 0.0272, 0.7755], ["C", "2i", 0.4466, 0.4805, 0.2314], ["C", "2i", 0.4269, 0.9002, 0.3844], ["C", "2i", 0.4146, 0.2552, 0.5654], ["H", "2i", 0.038, 0.8453, 0.99], ["H", "2i", 0.0868, 0.334, -0.0072], ["H", "2i", 0.0075, 0.2173, 0.783], ["H", "2i", 0.0889, 0.6842, 0.8691], ["H", "2i", 0.087, 0.4223, 0.5878], ["H", "2i", 0.1677, 0.9604, 0.178], ["H", "2i", 0.2357, 0.48, 0.1093], ["H", "2i", 0.2461, 0.669, 0.5551], ["H", "2i", 0.3253, 0.5409, 0.3106], ["H", "2i", 0.3452, 0.012, 0.0523], ["H", "2i", 0.2977, 0.9302, 0.8578], ["H", "2i", 0.4905, 0.6052, 0.1789], ["H", "2i", 0.488, 0.3252, 0.0652], ["H", "2i", 0.4527, 0.3386, 0.4787], ["H", "2i", 0.4159, 0.6192, 0.7288], ["B", "2i", 0.2932, 0.1909, 0.2177], ["O", "2i", 0.1264, 0.2682, 0.3269], ["N", "2i", 0.4765, 0.0153, 0.281]], "relaxed_in": "r²SCAN+rVV10", "starting_structure": "a measured one from the Crystallography Open Database"}, "ground_state": {"method": "r²SCAN+rVV10", "program": "dft", "energy_above_hull_meV_per_atom": 169, "magnetic_order": "none"}, "notes_on_the_results": {"notes": ["Without the coupling, neither edge is a threefold level that lies clear of the other bands, so no split-off energy is given.", "The remaining notes are on the crystal's structure and ground state.", "Its volume ends 8% smaller than in the measured structure from which it began. The calculation leaves out thermal and zero-point expansion.", "In our tests on crystals of molecules, so narrow a gap in r²SCAN+rVV10 was typically 25 to 40% narrower than HSE06's, which may itself be too narrow."]}, "run_times": {"this_property": ["r²SCAN single point, 2 runs (60 atoms): 5 s (24 k-points) and 41 s (90 k-points) on 16 vCPUs.", "r²SCAN single point with band energies, 2 runs (60 atoms, 24 k-points): 8 s (bands at 46 k-points) and 23 s (bands at 110 k-points) on 16 vCPUs (AMD EPYC).", "r²SCAN+SOC single point with band energies (60 atoms, 24 k-points, with a search for the band edges over many further k-points): 34 s on 16 vCPUs (AMD EPYC).", "Together these used 30 vCPU-minutes."]}}